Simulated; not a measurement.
{"formula": "SrAgAl", "space_group": "Pnma", "property": "plasma frequency and Fermi velocity", "method": {"name": "r²SCAN", "program": "The DFT code and BoltzTraP2 26.3.1", "known_error": "In our tests on 28 metals, its plasma frequencies missed the measured ones by 13% in the median and were mostly too high, most of all in the magnets Fe and FeSn, at 1.7 and 2.6 times the measured."}, "notes": ["BoltzTraP2 interpolated the bands from 315 irreducible k-points. The sums over the Fermi surface are at 300 K, without spin–orbit coupling. The plasma frequency is Drude's, unscreened. All electrons are taken to have one mean free path λ, which isn't calculated. Correlations that make electrons heavier are left out."], "structure": {"cell": {"a": 7.61, "b": 4.715, "c": 8.254}, "sites": [["Sr", "4c", 0.0242, 0.25, 0.1779], ["Ag", "4c", 0.2929, 0.25, 0.8774], ["Al", "4c", 0.141, 0.25, 0.5607]], "relaxed_in": "r²SCAN", "starting_structure": "a calculated one from the Alexandria database"}, "values": {"plasma_frequency_eV": 3.04, "rms_fermi_velocity_1e5_m_per_s": 4.94, "resistivity_times_mean_free_path_1e-16_ohm_m2": 28.5, "lowest_plasma_frequency_eV": 2.72, "highest_plasma_frequency_eV": 3.19, "resistivity_times_mean_free_path_along_best_axis_1e-16_ohm_m2": 24.0, "resistivity_times_mean_free_path_along_worst_axis_1e-16_ohm_m2": 38.2}, "ground_state": {"method": "r²SCAN", "program": "dft", "energy_above_hull_meV_per_atom": 25, "magnetic_order": "none"}, "notes_on_the_results": {"notes": ["The plasma frequency is 3.19 eV along b, 3.18 along c and 2.72 along a, with a root mean square of 3.04. On their own k-mesh, these sums have 0.36 states per eV and atom at the Fermi level.", "The resistivity times λ is 24.0 × 10⁻¹⁶ Ω m² along b, 26.7 along c and 38.2 along a, with a harmonic mean of 28.5."]}, "run_times": {"this_property": ["r²SCAN single point with band energies, 5 runs (12 atoms, 160 k-points): from 13 s (bands at 54 k-points) to 34 s (bands at 320 k-points) on 16 vCPUs (Intel Xeon), summing to 1.9 min.", "BoltzTraP2, band interpolation and Boltzmann transport, 3 runs (12 atoms, 8 bands): from 4 s (54 irreducible k-points) to 4 s (315 irreducible k-points) on 4 vCPUs (AMD EPYC), summing to 12 s.", "Together these used 30 vCPU-minutes."]}}